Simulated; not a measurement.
{"formula": "LiCo6P4", "space_group": "P-6m2", "property": "magnetic ground state among collinear orders", "method": {"name": "r²SCAN", "program": "dft", "known_error": "On metals of V to Ni other than oxides and halides in our tests, it told rightly whether a magnet has a net moment or is an antiferromagnet in 82 of 96, made strong magnets' net moments 14% too large on average, and gave moments to 13 of 22 that have no magnetic order. Its competing phases and elements may have used one too. Put on one zero, their energies agreed within 0.13 meV per atom in nine of ten, but about one magnetic run in fifty ended in another state."}, "notes": ["The moments are spins alone, and a site's is that within a sphere whose radius is about 0.4 of its atom's shortest bond.", "A label such as Co1 counts that element's sites, in the structure's order.", "r²SCAN can give a metal moments that are too large, or that the real one lacks, and can choose the wrong order."], "caution": "Some of these results are doubtful; see the notes after them.", "structure": {"cell": {"a": 6.481, "c": 3.316}, "sites": [["Li", "1a", 0, 0, 0], ["Co", "3j", 0.5359, 0.4641, 0], ["Co", "3k", 0.2006, 0.7994, 0.5], ["P", "1c", "1/3", "2/3", 0], ["P", "3k", 0.8183, 0.1817, 0.5]], "relaxed_in": "r²SCAN", "starting_structure": "a calculated one from the Materials Project"}, "values": {"magnetic_order": "antiferromagnetic", "kind_of_order_is_decided_in_this_method": true, "net_moment_μB_per_formula_unit": 0.0, "site_moments_μB": {"Co1": [0.65, -0.65, 0.53, -0.53]}, "list_of_orders": [{"order": "the ground state's order (spins opposed in all of the Co1–Co1 pairs at 3.31 Å and 2/3 at 3.94 Å)", "energy_meV_per_magnetic_atom": -9.4}, {"order": "spins opposed in all of the Co1–Co1 pairs at 3.31 Å and none at 3.94 Å", "energy_meV_per_magnetic_atom": -0.1}, {"order": "parallel spins", "energy_meV_per_magnetic_atom": 0}, {"order": "spins opposed in none of the Co1–Co1 pairs at 3.31 Å and 2/3 at 3.94 Å", "energy_meV_per_magnetic_atom": 0.7}]}, "ground_state": {"method": "r²SCAN", "program": "dft", "energy_above_hull_meV_per_atom": 0}, "notes_on_the_results": {"notes": ["By their coarse meshes of k-points, the list's energies can be several meV off.", "Spins are parallel out to 2.54 Å, and opposed in all of the Co1–Co1 pairs at 3.32 Å and in 2/3 at 3.94 Å. The spins form (101) layers 1.1 to 1.7 Å apart, two up and two down.", "This is the lowest state found from ten collinear starts. The list's distances and energies, per magnetic atom, are from rougher runs with fewer k-points, on the structure relaxed from parallel spins. With the two compared states relaxed and with the full k-points, this state lies 8.8 meV per magnetic atom below parallel spins. The list leaves out the state without moments, which lies at +24. The atoms that count as magnetic here are half of the Co."]}}